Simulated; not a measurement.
{"formula": "Ca4ZrTi3Si4O20", "space_group": "P-1", "property": "effective masses", "method": {"name": "r²SCAN without spin–orbit coupling or phonons, as the bare bands' conductivity masses, averaged over each edge's carriers at 300 K", "program": "The DFT code and BoltzTraP2 26.3.1", "known_error": "We have no test on bands as narrow as its holes', whose masses depend strongly on the functional, and whose real carriers often hop as small polarons, while in our tests the electrons' masses of 12 semiconductors were 8% off HSE06's."}, "notes": ["A carrier's mass is the harmonic mean over directions.", "The distance to the next band is the least at one k-point, among the states within 0.1 eV of the edge.", "Values are capped at 50 mₑ. A heavier mass is only rough, and the interpolation's noise can make it far too light.", "The calculated cell is nearly 2 copies of a smaller one. That folds the bands, so the next band can be the same one, brought from another wavevector.", "The remaining notes are on the crystal's structure and ground state.", "In a wide-gap oxide of Ti, V, Nb, Ta, Mo or W, the gap in r²SCAN is typically 0 to 15% below the measured edge of absorption, by our tests."], "structure": {"cell": {"a": 6.609, "b": 7.12, "c": 8.766, "alpha": 89.46, "beta": 89.23, "gamma": 66.4}, "sites": [["Ca", "2i", 0.0056, 0.2735, 0.6652], ["Ca", "2i", 0.495, 0.2607, 0.1722], ["Zr", "1a", 0, 0, 0], ["Ti", "1c", 0, 0.5, 0], ["Ti", "1f", 0.5, 0, 0.5], ["Ti", "1h", 0.5, 0.5, 0.5], ["Si", "2i", 0, 0.7507, 0.6779], ["Si", "2i", 0.4946, 0.2544, 0.8166], ["O", "2i", -0.0014, 0.7376, 0.0817], ["O", "2i", 0.1067, 0.372, 0.2097], ["O", "2i", 0.1057, 0.8802, 0.7779], ["O", "2i", 0.1839, 0.5814, 0.5669], ["O", "2i", 0.1852, 0.0987, 0.4392], ["O", "2i", 0.311, 0.4192, 0.9297], ["O", "2i", 0.3302, 0.901, 0.0636], ["O", "2i", 0.4007, 0.1194, 0.7102], ["O", "2i", 0.3978, 0.6167, 0.29], ["O", "2i", 0.4947, 0.7504, 0.5685]], "relaxed_in": "r²SCAN", "starting_structure": "a calculated one from the Materials Project"}, "values": {"electron_mass_mₑ": 2.2, "electron_masses_by_direction_mₑ": {"at 3° from b": 0.77, "at 3° from the normal to the bc plane": 16, "along c": "over 50"}, "electron_density_of_states_mass_mₑ": 4.8, "effective_density_of_conduction_states_at_300_K_per_cm3": 2.7e+20, "distance_to_the_next_conduction_band_eV": 0.06, "hole_mass_mₑ": 4.2, "hole_masses_by_direction_mₑ": {"at 5° from the normal to the bc plane": 2.0, "at 7° from b": 5.5, "at 5° from c": 33}, "hole_density_of_states_mass_mₑ": 5.9, "effective_density_of_valence_states_at_300_K_per_cm3": 3.6e+20, "distance_to_the_next_valence_band_eV": 0.01}, "ground_state": {"method": "r²SCAN", "program": "dft", "energy_above_hull_meV_per_atom": 10, "magnetic_order": "none"}, "notes_on_the_results": {"notes": ["Electrons: 0.77 mₑ at 3° from b, 16.5 at 3° from the normal to the bc plane and 130 along c, with a harmonic mean of 2.19. Their density-of-states mass, with all bands and valleys, is 4.82 mₑ. At the edge's own wavevector, the next band lies 0.09 eV higher. Among the states within 0.1 eV of the edge, that vertical distance falls to about 0.06 eV."]}, "run_times": {"this_property": ["r²SCAN single point with band energies, 6 runs (32 atoms, 24 k-points): from 8 s (bands at 1 k-point) to 42 s (bands at 320 k-points) on 16 vCPUs (AMD EPYC), summing to 2.5 min.", "BoltzTraP2, band interpolation and Boltzmann transport (32 atoms, 13 bands, 592 irreducible k-points): 11 s on 4 vCPUs (AMD EPYC).", "Together these used 40 vCPU-minutes."]}}